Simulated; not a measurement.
{"formula": "C16H19BrN2O2", "space_group": "P2_1", "property": "refractive index and optical absorption", "method": {"name": "r²SCAN+rVV10 by independent particles, moved to HSE06's gap, without excitons, local fields, phonons or spin–orbit coupling", "program": "dft", "known_error": "In our tests on three crystals of molecules or rare-gas atoms the refractive index was 6 to 9% too high, partly because their relaxed cells are denser than the measured ones."}, "notes": ["Local fields, which are strong in a molecule or a molecular ion, would lower the index most along its bonds, and can halve the birefringence, though they hardly changed a carbonate's.", "The onsets rest on HSE06's gap, which is too narrow in such crystals, and leave out excitons, which lower a real edge and so take back much of that error, or reverse it. In our two tests, that gap lay 0.3 and 0.4 eV above the measured edge of absorption.", "Coordinates of k are in the reciprocal axes of the conventional cell.", "The remaining notes are on the crystal's structure and ground state.", "In a crystal of molecules, the gap in r²SCAN+rVV10 was typically 35 to 45% narrower than by G₀W₀ in our tests."], "caution": "Some of these results are doubtful; see the notes after them.", "values": {"refractive_index_at_long_wavelengths": 1.72, "electronic_permittivity": 2.96, "refractive_index_at_589_nm": 1.75, "refractive_index_at_589_nm_by_polarisation": {"along b": 1.67, "at 9° from c": 1.77, "nearly perpendicular to the bc plane": 1.81}, "birefringence_at_long_wavelengths": 0.125, "birefringence_at_589_nm": 0.142, "abbe_number": 32, "onset_of_direct_absorption_at_1_per_μm_eV": 5.12, "onset_above_band_gap_eV": 0.92, "onset_of_direct_absorption_at_10_per_μm_eV": 5.21, "direct_absorption_at_589_nm_per_μm": 0, "efficiency_of_an_ideal_solar_cell_0.5_μm_thick_by_direct_absorption_percent": 0.0}, "structure": {"cell": {"a": 5.931, "b": 8.648, "c": 14.135, "beta": 99.05}, "sites": [["C", "2a", 0.0143, 0, 0.0405], ["C", "2a", -0.0125, 0.9111, 0.5047], ["C", "2a", 0.0359, 0.5624, 0.2939], ["C", "2a", 0.0133, 0.5894, 0.8805], ["C", "2a", 0.0015, 0.213, 0.7619], ["C", "2a", 0.1597, 0.4983, 0.0383], ["C", "2a", 0.2118, 0.6734, 0.878], ["C", "2a", 0.1962, 0.9474, 0.5784], ["C", "2a", 0.2394, 0.2714, 0.7487], ["C", "2a", 0.3024, 0.8, 0.6248], ["C", "2a", 0.36, 0.5834, 0.0386], ["C", "2a", 0.384, 0.6688, 0.9569], ["C", "2a", 0.3739, 0.0476, 0.5371], ["C", "2a", 0.421, 0.2548, 0.8373], ["C", "2a", 0.4303, 0.1827, 0.605], ["C", "2a", 0.4576, 0.0888, 0.8744], ["H", "2a", -0.0143, 0.1952, 0.8369], ["H", "2a", 0.0436, 0.8411, 0.4485], ["H", "2a", 0.092, 0.5168, 0.527], ["H", "2a", 0.1381, 0.3471, 0.4622], ["H", "2a", 0.1341, 0.7913, 0.2697], ["H", "2a", 0.1689, 0.9334, 0.0398], ["H", "2a", 0.1387, 0.4307, 0.1012], ["H", "2a", 0.1757, 0.7357, 0.6573], ["H", "2a", 0.2319, 0.7415, 0.8157], ["H", "2a", 0.2355, 0.3916, 0.7242], ["H", "2a", 0.3059, 0.0917, 0.4657], ["H", "2a", 0.2975, 0.0427, 0.8926], ["H", "2a", 0.3594, 0.7288, 0.5694], ["H", "2a", 0.3707, 0.33, 0.8927], ["H", "2a", 0.4498, 0.8275, 0.6786], ["H", "2a", 0.4183, 0.8002, 0.1797], ["H", "2a", 0.4724, 0.4825, 0.4692], ["H", "2a", 0.5394, 0.7341, 0.9544], ["H", "2a", 0.4913, 0.5157, 0.1817], ["O", "2a", 0.192, 0.4695, 0.2933], ["O", "2a", 0.4266, 0.7846, 0.3979], ["N", "2a", 0.135, 0.051, 0.6539], ["N", "2a", 0.2893, 0.1731, 0.6703], ["Br", "2a", 0.2237, 0.0991, 0.2268]], "relaxed_in": "r²SCAN+rVV10", "starting_structure": "a measured one from the Crystallography Open Database"}, "ground_state": {"method": "r²SCAN+rVV10", "program": "dft", "energy_above_hull_meV_per_atom": 199, "magnetic_order": "none"}, "notes_on_the_results": {"notes": ["Every transition is moved up by 0.96 eV, which makes the least direct gap 4.27 eV, as in HSE06. The band gap in HSE06 is 4.19 eV, and without phonons nothing is absorbed between the two.", "The transition across r²SCAN+rVV10's least direct gap, at the zone-boundary point k = (0.5, 0, 0), is weak: its Kane energy 2|p|²/m is 0.02 eV, as a mean over polarisations. That is summed over the 2 transitions within about 0.03 eV of the lowest. The first transition at that point whose mean Kane energy is 1 eV or more lies 1.11 eV higher.", "Direct absorption that is under 1 per μm, but can still matter in a thick piece, begins at the least direct gap of 4.27 eV.", "Some polarisation reaches 1 per μm at 4.47 eV, but from 4.75 to 5.09 eV none does, and only at 5.17 eV do they all. The first polarisation lies at 38° from c and the last at 35° from c, 3° apart. In between, the strongest absorption falls back to 0.00 per μm, at 5.01 eV.", "Up to 11 eV, the mean ε₂, smoothed by 0.1 eV, has peaks of 5.0 at 5.7 eV and 2.2 at 6.4 eV.", "A weaker band lies below the main absorption, and the onset at 1 per μm may be either's.", "The remaining notes are on the crystal's structure and ground state.", "Its volume ends 7% smaller than in the measured structure from which it began. The calculation leaves out thermal and zero-point expansion."]}, "run_times": {"this_property": ["HSE06 single point with band energies (80 atoms, 18 k-points, bands at 6 k-points): 69 s on 32 vCPUs (Intel Xeon).", "r²SCAN+rVV10 single point with independent-particle optics (80 atoms, 30 k-points, 293 bands, k·p interpolation between the k-points): 1.8 min on 16 vCPUs (Intel Xeon).", "r²SCAN+rVV10 single point with independent-particle optics (80 atoms, 30 k-points, 1 k-point for the optics, 109 empty bands): 83 s on 16 vCPUs (Intel Xeon).", "Together these used 88 vCPU-minutes."]}}